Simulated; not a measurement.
{"material": "amorphous Ge₅Se₉₅", "nominal_atomic_percent": {"Ge": 5.0, "Se": 95.0}, "how_its_cells_were_made": "A learned potential (a NEP) cooled 6 melts of about 100 atoms (starting temperature 1200 K) at 0.7 K/ps, under 0.3 GPa, and another, PET-MAD, annealed them. VASP, in r²SCAN+rVV10 without spin, then relaxed each glass's atoms and volume at 0 K. The melts were cooled under a load, which was chosen to bring six trial glasses near their measured densities. So fast a quench leaves more disorder than a real glass has, and the composition may really crystallise or unmix.", "cells": 6, "density": {"method": "The volume that VASP's r²SCAN+rVV10 gave after the learned potential's quench.", "known_error": "It was about 4% under the measured density in 32 chalcogenide glasses and films.", "g_per_cm3": 4.19}, "thermal_conductivity": {"method": "Calculated by the harmonic theory of Allen and Feldman, in r²SCAN+rVV10 without spin, by our plane-wave PAW DFT code. That relaxed each cell's atoms again at its volume, to 0.003 eV/Å, and found its force constants by perturbation theory, at 300 eV and Γ. They were interpolated to 4×4×4 wavevectors, with the long-ranged forces of the Born charges. A mode's diffusivity sums its couplings to the others by the heat flux, and we gave that sum's delta function a Gaussian's standard deviation of 0.34 to 0.35 meV, which is four spacings of the lower half of the modes. The modes have Bose–Einstein statistics, and the structure is frozen at every temperature. Anharmonicity, the long free paths of sound waves, any electrons' heat and a film's interfaces are left out.", "known_error": "It usually reads low, and it failed its check on changes. For about 35 chalcogenide glasses and films at room temperature, it gave a median of about 0.75 of the measured value, and 0.6 to 1.15 for eight in ten. Most bulk selenides read about 0.7, as did Ge₂Sb₂Te₅, the best-measured film, while one laboratory's films and two Te-rich glasses mostly read high. It followed the changes among bulk Ge–Ga–Se glasses, but among like tellurides it did worse than assuming none. Other temperatures are unchecked, and many such glasses soften or crystallise below 600 K.", "numerical_tests": "In tests on about ten chalcogenide cells, another k-point moved the value at 300 K by up to 4%, and the recommended 500 eV by about 1% at most. Leaving out the Born charges' forces lowered it by 2 to 6%. VASP's force constants, with our own sum, gave 7% more in one cell. Twice the atoms moved GeSe₂'s by −1 ± 3%.", "cautions": ["Some of these results are doubtful; see the notes after them."], "at_300_k_w_per_m_k": 0.132, "its_standard_error_over_the_cells": 0.002, "by_cell_at_300_k_w_per_m_k": {"1": 0.126, "2": 0.136, "3": 0.131, "4": 0.127, "5": 0.136, "6": 0.133}, "thermal_diffusivity_at_300_k_mm2_per_s": 0.104, "by_temperature_w_per_m_k": {"100 K": 0.122, "150 K": 0.128, "200 K": 0.13, "250 K": 0.131, "300 K": 0.132, "400 K": 0.132, "500 K": 0.133, "600 K": 0.133}, "notes_on_the_results": {"cautions": ["In cell 4, some interpolated modes away from Γ are imaginary, and are left out."]}}, "minimum_thermal_conductivity": {"method": "Cahill and Pohl's formula, for comparison, with the speeds of sound from Voigt's averages of VASP's r²SCAN+rVV10 elastic constants. For those a learned potential proposed how the ions follow a strain.", "known_error": "It reads high. For about 35 chalcogenides, the value at 300 K was a median 1.3 times the measured one, and 1.1 to 2.1 for eight in ten. Such cells' Young's moduli average about 14% under the measured ones, so the speeds are probably a little low.", "longitudinal_and_transverse_speeds_km_per_s": [1.94, 1.03], "at_300_k_w_per_m_k": 0.22, "at_high_temperature_w_per_m_k": 0.23}, "thermodynamics": {"method": "Our harmonic sums over the same r²SCAN+rVV10 modes of our DFT code, at constant volume.", "known_error": "They weren't checked against measurements. They leave out anharmonicity, expansion, the glass transition and the configurational entropy.", "heat_capacity_j_per_g_k": {"100 K": 0.229, "150 K": 0.267, "200 K": 0.286, "250 K": 0.296, "300 K": 0.302, "400 K": 0.308, "500 K": 0.312, "600 K": 0.313}, "vibrational_entropy_at_300_k_j_per_k_and_mole_of_atoms": 44.5, "zero_point_energy_mev_per_atom": 24.7}, "vibrations": {"method": "Our sums over the same harmonic r²SCAN+rVV10 modes and Allen–Feldman diffusivities of our DFT code, with the cells pooled. A participation ratio is 1 where all atoms share a mode's energy equally.", "known_error": "They weren't checked against measurements. In four cells of various glasses, VASP's wavenumbers agreed within about 5 cm⁻¹ (root mean square). So small a cell describes the lowest band poorly, and overstates a localised mode's participation ratio.", "columns": ["per cent of the modes", "their mean diffusivity in mm²/s", "per cent of the conductivity at 300 K", "their mean participation ratio at Γ", "per cent of the infrared intensity at Γ, by the Born charges of every cell"], "by_wavenumber_per_cm": {"0 to 20": [4.6, 0.357, 16.4, 0.43, 0.3], "20 to 40": [11.9, 0.239, 28.7, 0.51, 1.3], "40 to 60": [12.2, 0.174, 21.4, 0.48, 2.9], "60 to 80": [10.2, 0.122, 12.5, 0.43, 4.0], "80 to 100": [9.2, 0.092, 8.5, 0.38, 5.1], "100 to 120": [8.6, 0.068, 5.7, 0.32, 6.3], "120 to 140": [6.5, 0.032, 2.1, 0.2, 3.7], "140 to 160": [1.8, 0.013, 0.2, 0.12, 1.6], "160 to 180": [0.2, 0.005, 0.0, 0.05, 2.0], "180 to 200": [2.1, 0.003, 0.1, 0.05, 2.7], "200 to 220": [3.9, 0.012, 0.4, 0.08, 6.2], "220 to 240": [6.7, 0.022, 1.3, 0.14, 13.7], "240 to 260": [8.2, 0.017, 1.3, 0.14, 17.2], "260 to 280": [9.8, 0.015, 1.3, 0.13, 19.8], "280 to 300": [3.3, 0.005, 0.1, 0.05, 11.8], "300 to 320": [0.7, 0.001, 0.0, 0.04, 1.4]}}, "dielectric_response": {"method": "Perturbation theory in r²SCAN+rVV10 by our DFT code, on one shifted k-point, with the ions' part from the harmonic modes at Γ. One soft mode can dominate that part in a cell, so these are medians over every cell.", "known_error": "These weren't checked against measurements, and defect levels in a quenched cell's gap can inflate them. In 99 chalcogenide cells the electronic constant was a median 6% above that of a method in VASP, and the static one 9%. In cells 2 and 4, the program warned that the k-points may be too few for this response.", "electronic_dielectric_constant": 7.17, "static_dielectric_constant": 8.76, "mean_born_charges_e": {"Ge": 2.33, "Se": -0.12}}, "run_times": ["r²SCAN+rVV10 relaxation, perturbation theory with a field and Allen–Feldman sums in our DFT code, 6 runs (100 atoms): 1,170 to 1,450 s each on 16 vCPUs (AMD EPYC)."]}